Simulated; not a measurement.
{"formula": "Sb3Te2S8", "space_group": "C2/m", "property": "Bader charges", "method": {"name": "r²SCAN+rVV10, with Bader's analysis of the density", "program": "our DFT code", "known_error": "In our tests on over 100 crystals, our DFT code's and VASP's mean charges of an element differed by 0.01 e in the median, and by about 0.3 e at most, in perchlorates, where our DFT code's match a calculation with all the electrons."}, "notes": ["Sites are numbered by element in the order of the structure's list, and are given only where an element's atoms differ by 0.05 e or more.", "A Bader charge is not an oxidation state: in a salt it's usually smaller, and in an alloy it also counts how the atoms share the space.", "Our own script averages the atoms' charges, and gives any maximum of the density on a bond between two like atoms of a non-metal or metalloid to those atoms.", "Electrons between the atoms, as in an electride, count as an atom's unless the density has a maximum there.", "The values leave out spin–orbit coupling."], "values": {"mean_charges_e": {"Sb": 1.25, "Te": 1.06, "S": -0.73}, "charges_of_unlike_sites_e": {"S1": -0.82, "S2": -0.67, "S3": -0.72}, "mean_basin_volumes_Å3": {"Sb": 20.9, "Te": 22.8, "S": 29.5}}, "structure": {"cell": {"a": 14.345, "b": 7.495, "c": 6.744, "beta": 107.87}, "sites": [["Sb", "2a", 0, 0, 0], ["Sb", "4h", 0, 0.2487, 0.5], ["Te", "4i", 0.2491, 0, 0.4457], ["S", "4i", 0.1052, 0, 0.7242], ["S", "4i", 0.3451, 0, 0.2227], ["S", "8j", 0.1212, 0.2418, 0.2481]], "relaxed_in": "r²SCAN+rVV10", "starting_structure": "a calculated one from the Alexandria database"}, "ground_state": {"method": "r²SCAN+rVV10", "program": "our DFT code", "energy_above_hull_meV_per_atom": 124, "magnetic_order": "none"}, "run_times": {"this_property": ["Our DFT code, r²SCAN+rVV10 single point with Bader charges (13 atoms, 270 k-points): 24 s on 16 vCPUs (AMD EPYC)."]}}